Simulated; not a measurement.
{"formula": "SrF2", "space_group": "Fm-3m", "property": "sound speeds, the Debye temperature, and rough estimates of the thermal conductivity", "method": {"name": "Christoffel's equation for sound, starting from the crystal as relaxed in r²SCAN+D4", "program": "dft", "run_in": "r²SCAN+D4", "by_quantity": ["Debye temperature, longitudinal speed of sound, transverse speed of sound: r²SCAN+D4, from the elastic constants"], "in_general": "The elastic constants, from strained cells in the ground state's own method, give the speeds and the Debye temperature. Cahill's model gives the conductivity of a glass, and Slack's formula a rough one for the crystal, with no scattering calculated and the anharmonicity guessed from Poisson's ratio. In our test on 51 measured crystals, with r²SCAN's elastic constants, Slack's was typically off by a factor of 2.6, either way. The ground state's own program gives the stresses. Our own scripts fit the elastic constants to them, and apply the published formulas."}, "values": {"longitudinal_sound_speed_of_a_polycrystal_in_km/s": 5.34, "shear_sound_speed_of_a_polycrystal_in_km/s": 2.88, "Debye_mean_of_the_sound_speeds_in_km/s": 3.21, "highest_sound_speed_in_any_direction_in_km/s": 5.46, "lowest_sound_speed_in_any_direction_in_km/s": 2.78, "acoustic_impedance_of_a_polycrystal_in_MRayl": 23.1, "Debye_temperature_from_the_elastic_constants_in_K": 379, "least_lattice_thermal_conductivity_at_300_K_by_Cahill's_model_in_W/(m_K)": 0.87, "lattice_thermal_conductivity_at_300_K_by_Slack's_formula_in_W/(m_K)": 9.5}, "structure": {"cell": {"a": 5.78}, "sites": [["Sr", "4a", 0, 0, 0], ["F", "8c", 0.25, 0.25, 0.25]], "relaxed_in": "r²SCAN+D4", "starting_structure": "a measured one from the Crystallography Open Database"}, "notes_on_the_results": {"notes": ["Sound, from the elastic constants by the DFT code's r²SCAN+D4: in a polycrystal 5.34 km/s lengthwise and 2.88 in shear, from a bulk modulus of 75.5 GPa, a shear modulus of 35.8 GPa and a density of 4.32 g/cm³. Its acoustic impedance is 23.1 MRayl.", "The three waves' speeds in km/s are 5.46, 2.78 and 2.78 along a. Over all directions they range from 2.78 to 5.46.", "Debye temperature: 379 K, from a mean speed of 3.21 km/s, which is over the single crystal's directions and weights the slowest waves most.", "Cahill's model gives 0.87 W/(m K) at 300 K for the conductivity that its lattice would have as a glass, which is roughly the least that it could have.", "Slack's formula gives 9.5 W/(m K) at 300 K, for 3 atoms in the primitive cell and a Grüneisen parameter of 1.74, which is only guessed from Poisson's ratio, 0.29. No scattering of phonons was calculated.", "A scan of these strained cells with the program dftd4 found no sharp step in D4."]}, "run_times": {"this_calculation": ["r²SCAN+D4 relaxation in a fixed cell for the elastic constants, 3 runs (3 atoms, 7×7×7 k-mesh): from 2 s (1 step) to 7 s (3 steps) on 4 vCPUs, summing to 15 s.", "dftd4, D4 dispersion coefficients under strain (3 atoms): 1 s on 4 vCPUs (AMD EPYC).", "Together these used 64 vCPU-seconds."]}}